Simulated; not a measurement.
{"formula": "C11H10Cl2N4OZn", "space_group": "Fdd2", "property": "Pockels effect", "method": {"name": "r²SCAN perturbation theory for χ⁽²⁾, the Raman tensors and the Born charges, and r²SCAN+rVV10 finite displacements for the vibrations at Γ, in a clamped cell at 0 K and at low optical frequency", "program": "The DFT code, with our own scripts for combining those by Veithen, Gonze and Ghosez's formula", "known_error": "In our tests on ten bulk crystals with gaps over 1.5 eV in r²SCAN, a main entry was typically 16% from the measured one and 0.6 to 1.3 times it, but three or four times off against films of AlN and GaN, and other entries were rougher."}, "notes": ["r is in Voigt's notation, with x, y and z along a, b and c. Symmetry gives the entries that aren't listed, and all change sign in the inverted crystal.", "Each largest value is over all polarisations of the light and directions of the field. The field's sense, which isn't given, is the one that makes r positive, and its parts' signs follow that.", "A field E changes the refractive index n by −n³rE/2.", "The groups that contain hydrogen are held in one orientation here. In a real crystal such groups often turn or are disordered, which can average their share of the effect away.", "A direction in square brackets is a lattice vector's.", "r²SCAN can make the gap of an oxide of Zn far too narrow and the electrons' response too large, as in our tests it made ZnO's d₃₃ three times what Zu et al. (arXiv:2304.14532) measured.", "The remaining notes are on the crystal's structure and ground state.", "The gap in r²SCAN+rVV10 is typically 20 to 30% too narrow, by our tests."], "caution": "Some of these results are doubtful; see the notes after them.", "values": {"largest_r_pm_per_V": 3.87, "largest_n3r_pm_per_V": 17.6, "largest_n3r_over_the_permittivity_along_the_field_pm_per_V": 4.52, "of_the_largest_r": {"light_polarised": "along [101]", "field": "along [101]", "electrons_part_pm_per_V": 1.3, "ions_part_pm_per_V": 2.57, "clamped_permittivity_along_the_field": 3.9, "vibrations_that_give_most": [{"frequency_cm-1": 169, "part_pm_per_V": 0.63, "kinetic_energy": "43% on C, 28% on N, 12% on Zn and 10% on H"}, {"frequency_cm-1": 76, "part_pm_per_V": 0.34, "kinetic_energy": "74% on Cl and 21% on C"}]}, "r_pm_per_V": {"r33": 3.64, "r13": 2.45, "r51": 2.24, "r23": -0.65, "r42": -0.3}, "electrons_parts_pm_per_V": {"r33": 0.89, "r13": 1.02, "r51": 1.1, "r23": 0.44, "r42": 0.44}, "ions_parts_pm_per_V": {"r33": 2.75, "r13": 1.43, "r51": 1.14, "r23": -1.09, "r42": -0.75}, "refractive_indices_for_light_polarised": {"along a": 1.698, "along b": 1.633, "along c": 1.633}}, "structure": {"cell": {"a": 9.725, "b": 17.949, "c": 15.838}, "sites": [["Zn", "8a", 0, 0, 0.0029], ["C", "8a", 0, 0, 0.3195], ["C", "16b", 0.0165, 0.3806, 0.0334], ["C", "16b", 0.0312, 0.1881, 0.5616], ["C", "16b", 0.0355, 0.2781, 0.1293], ["C", "16b", 0.0656, 0.1284, 0.8937], ["C", "16b", 0.1254, 0.4142, 0.0753], ["O", "8a", 0, 0, 0.3967], ["N", "16b", 0.1073, 0.4727, 0.7723], ["N", "16b", 0.1097, 0.0611, 0.9192], ["H", "16b", 0.0186, 0.3475, 0.4294], ["H", "16b", 0.0046, 0.2236, 0.1518], ["H", "16b", 0.0311, 0.0919, 0.48], ["H", "16b", 0.0897, 0.4577, 0.7112], ["H", "16b", 0.0866, 0.2182, 0.8058], ["Cl", "16b", 0.1165, 0.172, 0.3247]], "relaxed_in": "r²SCAN+rVV10", "starting_structure": "a measured one from the Crystallography Open Database"}, "ground_state": {"method": "r²SCAN+rVV10", "program": "dft", "energy_above_hull_meV_per_atom": 191, "magnetic_order": "none"}, "notes_on_the_results": {"notes": ["The electrons' response keeps r²SCAN's own gap, which is about 3.6 eV on its k-mesh, though a mesh can miss the band edges. The cell is clamped, as above its acoustic resonances, so the part that a piezoelectric strain adds is left out.", "With the force constants stiffer by an assumed error of 0.06 eV/Å², the largest r would be about 3.58 pm/V. With them as much softer, it could change far more.", "The product n³r is largest for about the same light and field as r.", "The ratio of n³r to the clamped permittivity along the field is largest for about the same light and field as r."]}, "run_times": {"this_property": ["r²SCAN DFPT Raman tensors and χ⁽²⁾ with their ground state (58 atoms, 2×2×2 k-mesh, further k-points of its own for the field's response): 2.8 min on 16 vCPUs (Intel Xeon).", "r²SCAN+rVV10 finite-difference Γ-point phonons with their ground state (58 atoms, 16 k-points): 32 min on 16 vCPUs (Intel Xeon).", "r²SCAN DFPT permittivity and Born charges with their ground state (58 atoms, 16 k-points, further k-points of its own for the field's response): 38 s on 16 vCPUs (Intel Xeon).", "Together these used 9.4 vCPU-hours."]}}